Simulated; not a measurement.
{"formula": "Ca2ScPd2", "space_group": "P4/mbm", "property": "plasma frequency and Fermi velocity", "method": {"name": "r²SCAN", "program": "The DFT code and BoltzTraP2 26.3.1", "known_error": "In our tests on 28 metals, its plasma frequencies missed the measured ones by 13% in the median and were mostly too high, most of all in the magnets Fe and FeSn, at 1.7 and 2.6 times the measured."}, "notes": ["BoltzTraP2 interpolated the bands from 1455 irreducible k-points. The sums over the Fermi surface are at 300 K, without spin–orbit coupling. The plasma frequency is Drude's, unscreened. All electrons are taken to have one mean free path λ, which isn't calculated. Correlations that make electrons heavier are left out."], "structure": {"cell": {"a": 7.224, "c": 4.45}, "sites": [["Ca", "4g", 0.1681, 0.6681, 0], ["Sc", "2b", 0, 0, 0.5], ["Pd", "4h", 0.3652, 0.8652, 0.5]], "relaxed_in": "r²SCAN", "starting_structure": "a calculated one from the Alexandria database"}, "values": {"plasma_frequency_eV": 2.83, "rms_fermi_velocity_1e5_m_per_s": 3.26, "resistivity_times_mean_free_path_1e-16_ohm_m2": 21.5, "lowest_plasma_frequency_eV": 2.71, "highest_plasma_frequency_eV": 3.06, "resistivity_times_mean_free_path_along_best_axis_1e-16_ohm_m2": 19.0, "resistivity_times_mean_free_path_along_worst_axis_1e-16_ohm_m2": 23.0}, "ground_state": {"method": "r²SCAN", "program": "dft", "energy_above_hull_meV_per_atom": 102, "magnetic_order": "none"}, "notes_on_the_results": {"notes": ["The plasma frequency is 2.71 eV in the ab plane and 3.06 along c, with a root mean square of 2.83. On their own k-mesh, these sums have 0.67 states per eV and atom at the Fermi level.", "The resistivity times λ is 23.0 × 10⁻¹⁶ Ω m² in the ab plane and 19.0 along c, with a harmonic mean of 21.5."]}, "run_times": {"this_property": ["r²SCAN single point with band energies (10 atoms, 192 k-points, bands at 48 k-points): 18 s on 4 vCPUs (AMD EPYC).", "r²SCAN single point with band energies, 9 runs (10 atoms, 192 k-points): from 11 s (bands at 100 k-points) to 19 s (bands at 727 k-points) on 16 vCPUs (AMD EPYC), summing to 2.2 min.", "BoltzTraP2, band interpolation and Boltzmann transport, 5 runs (10 atoms, 6 bands): from 3 s (48 irreducible k-points) to 15 s (1,455 irreducible k-points) on 4 vCPUs (AMD EPYC), summing to 30 s.", "Together these used 39 vCPU-minutes."]}}